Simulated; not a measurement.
{"formula": "HgPuV2O8", "space_group": "C2/m", "property": "magnetic ground state among collinear orders", "method": {"name": "r²SCAN", "program": "dft", "known_error": "On compounds of Ce, Yb and the actinides in our tests, it told rightly whether a magnet has a net moment or is an antiferromagnet in 29 of 41, and gave moments to 30 of 43 that have no magnetic order."}, "notes": ["The moments are spins alone, and a site's is that within a sphere whose radius is about 0.4 of its atom's shortest bond.", "The values with spin–orbit coupling rest on a further run, with no atom moved and the spins started along c. All the others leave it out. A small change in an actinide's spin doesn't show that the coupling matters little.", "A partly filled 5f shell has several states in r²SCAN, and a calculation can end in one that is up to 0.1 eV per atom above the lowest, with another gap and another ranking of the magnetic orders.", "The moments on plutonium are the spins alone, without the orbital moment, which opposes the spin and is usually as large or larger. The real moments on plutonium, and their order, may be quite different, or they may vanish.", "r²SCAN puts the filled 5f levels of plutonium too high and the empty ones too low, so the real gap may be much wider than r²SCAN's, as it was by 1.5 to 2 eV in our tests of three dioxides.", "With spin–orbit coupling a gap in r²SCAN is usually too narrow, so it needn't be nearer the real one than the gap without."], "caution": "Some of these results are doubtful; see the notes after them.", "values": {"magnetic_order": "ferromagnetic", "kind_of_order_is_decided_in_this_method": false, "net_moment_μB_per_formula_unit": 4.0, "magnetisation_T": 0.23, "site_moments_μB": {"Pu": 3.53, "V": 0.03}, "with_spin_orbit": {"sizes_of_spin_moments_μB": {"Pu": 3.35}, "net_spin_moment_μB_per_formula_unit": 3.84}, "without_it_on_the_same_k_points": {"sizes_of_spin_moments_μB": {"Pu": 3.53}, "net_spin_moment_μB_per_formula_unit": 4.0}, "list_of_orders": [{"order": "spins opposed in none of the Pu–Pu pairs at 5.38 Å and all at 7.72 Å", "energy_meV_per_magnetic_atom": -0.5}, {"order": "parallel spins", "energy_meV_per_magnetic_atom": 0}, {"order": "spins opposed in 1/4 of the Pu–Pu pairs at 5.38 Å and all at 7.72 Å", "energy_meV_per_magnetic_atom": 1.3}, {"order": "spins opposed in half of the Pu–Pu pairs at 5.38 Å and all at 7.72 Å", "energy_meV_per_magnetic_atom": 3.6}, {"order": "spins opposed in all of the Pu–Pu pairs at 5.38 Å and all at 7.72 Å", "energy_meV_per_magnetic_atom": 4.7}]}, "structure": {"cell": {"a": 9.027, "b": 5.862, "c": 7.718, "beta": 97.35}, "sites": [["Hg", "2a", 0, 0, 0], ["Pu", "2c", 0, 0, 0.5], ["V", "4i", 0.3357, 0, 0.275], ["O", "4i", 0.2208, 0, 0.0818], ["O", "4i", 0.2365, 0, 0.4453], ["O", "8j", 0.054, 0.2579, 0.7095]], "relaxed_in": "r²SCAN", "starting_structure": "a calculated one from the Alexandria database"}, "ground_state": {"method": "r²SCAN", "program": "dft", "energy_above_hull_meV_per_atom": 24}, "notes_on_the_results": {"notes": ["By their coarse meshes of k-points, the list's energies can be several meV off.", "The magnetic order is undecided, since the lowest states are too close to rank with confidence. One of them has opposed spins and no net moment, and the values are for another.", "This is the lowest state found from seven collinear starts. The list's distances and energies, per Pu, are from rougher runs with fewer k-points, on the structure relaxed from parallel spins. With the full k-points, and relaxed only where that promised a gain, the best other state lies within 0.1 meV per Pu of it. The list leaves out further states, from +3.8 up."]}}